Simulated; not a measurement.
{"formula": "RbCuScS3", "space_group": "Cmcm", "property": "magnetic ground state among collinear orders", "method": {"name": "r²SCAN", "program": "dft", "known_error": "On metals with no moment on V to Ni or in an f shell in our tests, it told rightly whether a magnet has a net moment or is an antiferromagnet in 4 of 7, gave moments to 7 of 18 that have no magnetic order, and made weak magnets' moments several times too large. Its competing phases and elements may have used any of our builds. Put on one zero, their energies agreed within 0.13 meV per atom in nine of ten, but about one magnetic run in fifty ended in another state."}, "notes": ["The moments are spins alone, and a site's is that within a sphere whose radius is about 0.4 of its atom's shortest bond.", "A label such as S1 counts that element's sites, in the structure's order.", "r²SCAN can give a metal moments that are too large, or that the real one lacks, and can choose the wrong order."], "caution": "Some of these results are doubtful; see the notes after them.", "values": {"magnetic_order": "antiferromagnetic", "kind_of_order_is_decided_in_this_method": true, "net_moment_μB_per_formula_unit": 0.0, "site_moments_μB": {"Cu": [0.24, -0.24], "S1": [0.13, -0.13], "S2": [0.07, -0.07]}, "list_of_orders": [{"order": "the ground state's order (spins opposed in none of the Cu–Cu pairs at 5.16 Å and all at 7.50 Å)", "energy_meV_per_magnetic_atom": -4.7}, {"order": "spins opposed in half of the Cu–Cu pairs at 5.16 Å and none at 7.50 Å", "energy_meV_per_magnetic_atom": -3.4}, {"order": "spins opposed in half of the Cu–Cu pairs at 5.16 Å and all at 7.50 Å", "energy_meV_per_magnetic_atom": -2.1}, {"order": "parallel spins", "energy_meV_per_magnetic_atom": 0}]}, "structure": {"cell": {"a": 3.78, "b": 14.508, "c": 10.047}, "sites": [["Rb", "4c", 0, 0.2595, 0.25], ["Cu", "4c", 0, 0.5411, 0.25], ["Sc", "4a", 0, 0, 0], ["S", "4c", 0, 0.9524, 0.25], ["S", "8f", 0, 0.3835, 0.5528]], "relaxed_in": "r²SCAN", "starting_structure": "a calculated one from the Alexandria database"}, "ground_state": {"method": "r²SCAN", "program": "dft", "energy_above_hull_meV_per_atom": 29}, "notes_on_the_results": {"notes": ["By their coarse meshes of k-points, the list's energies can be several meV off.", "Spins are parallel out to 6.40 Å, and opposed in all of the Cu–Cu pairs at 7.50 Å and in none at 7.56 Å. The spins form alternating (012) layers, 2.4 Å apart.", "This is the lowest state found from ten collinear starts. The list's distances and energies, per Cu, are from rougher runs with fewer k-points, on the structure relaxed from parallel spins. With the full k-points, and relaxed only where that promised a gain, this state lies 5.1 meV per Cu below parallel spins. Relaxing this order promised next to no gain, so its structure is the one to which the parallel start relaxed. The list leaves out further states, from +4.5 up."]}}